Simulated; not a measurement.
{"formula": "Ti2Ta", "space_group": "P6/mmm", "property": "relaxed structure and formation energy", "method": {"name": "r²SCAN", "program": "dft", "known_error": "On alloys and other crystals with few anions or none in our tests, it missed measured formation enthalpies by 0.05 eV per atom and volumes by 1.5% on average. Its competing phases and elements may have used any of our builds. Put on one zero, their energies agreed within 0.13 meV per atom in nine of ten, but about one magnetic run in fifty ended in another state."}, "notes": ["A learned potential took the relaxation's first steps, and DFT finished it. No distortion of lower symmetry was looked for, except any that an order of spins or orbitals brings, so the crystal may be unstable against one.", "The values with spin–orbit coupling rest on a further run, with no atom moved and the spins started along c. All the others leave it out.", "The hull is built from a list of measured and predicted phases of these elements, in the same method. Most of those were relaxed by a learned potential and then loosely by DFT, which in a few left the potential's cell as it was.", "In our tests the cohesive energies of 22 transition metals missed by 0.4 eV per atom on average, and a compound carries its elements' errors in proportion.", "The states at the Fermi level are averaged over about 0.1 eV.", "The formation energy is relative to ω-Ti (lower in r²SCAN than its usual form) and bcc Ta.", "Our list of phases has no other structure of this formula, so none was compared.", "r²SCAN can give a metal moments that are too large, or that the real one lacks, and can choose the wrong order."], "structure": {"cell": {"a": 4.731, "c": 2.734}, "sites": [["Ti", "2c", "1/3", "2/3", 0], ["Ta", "1b", 0, 0, 0.5]], "relaxed_in": "r²SCAN", "before_relaxation": {"source": "a calculated one from the Alexandria database", "space_group": "P6/mmm", "cell": {"a": 4.667, "c": 2.784}, "sites": [["Ti", "2c", "1/3", "2/3", 0], ["Ta", "1b", 0, 0, 0.5]]}}, "values": {"formation_energy_eV_per_atom": 0.048, "energy_above_hull_meV_per_atom": 51, "cohesive_energy_eV_per_atom": 5.73, "band_gap_eV": 0.0, "states_at_fermi_level_per_eV_per_atom": 0.76, "unenhanced_sommerfeld_coefficient_mJ_per_K2_per_mol_of_atoms": 1.79, "density_g_per_cm3": 8.67, "volume_Å3_per_atom": 17.66, "magnetic_order": "antiferromagnetic", "kind_of_order_is_decided_in_this_method": true, "net_moment_μB_per_formula_unit": 0.0, "formation_energy_with_spin_orbit_eV_per_atom": 0.046, "band_gap_with_spin_orbit_eV": 0.0, "states_at_fermi_level_with_spin_orbit_per_eV_per_atom": 0.79, "dimensions_of_bonding": 3, "is_polar": false, "nearest_neighbours_Å": {"Ta–Ta": 2.73, "Ti–Ti": 2.73}, "neighbours": {"Ti": "5 Ti at 2.73 Å and 6 Ta at 3.05 Å", "Ta": "2 Ta at 2.73 Å (180° apart) and 12 Ti at 3.05 Å"}, "lowest_mixture_of_other_formulas": [{"formula": "Ti", "share_of_atoms": 0.667}, {"formula": "Ta", "space_group": "P-42_1m", "share_of_atoms": 0.333, "formation_energy_eV_per_atom": -0.01, "lies_below_the_elements_reference": true, "structure_is_from": "the Materials Project"}], "energy_above_that_mixture_meV_per_atom": 51}, "run_times": {"relaxation_and_ground_state": ["The learned potential PET-MAD, first guess at the structure, which DFT may not use (3 atoms): 10 s on 4 vCPUs (AMD EPYC).", "r²SCAN single point, 10 runs: from 4 s (3 atoms, 832 k-points, light settings) to 21 s (6 atoms, 512 k-points, spin-polarised, light settings) on 4 vCPUs (Intel Xeon), summing to 1.8 min.", "r²SCAN relaxation, 2 runs (3 atoms, 896 k-points, spin-polarised, 5 steps): 17 to 18 s each on 4 vCPUs (Intel Xeon).", "r²SCAN relaxation, 2 runs (3 atoms, 4,704 k-points, spin-polarised): 11 s (5 steps) and 16 s (4 steps) on 16 vCPUs.", "r²SCAN single point, 2 runs (6 atoms, 448 k-points, spin-polarised, light settings): 20 to 22 s each on 4 vCPUs (Intel Xeon).", "r²SCAN single point with band energies (3 atoms, 4,704 k-points, bands at 320 k-points, spin-polarised): 49 s on 4 vCPUs (Intel Xeon).", "r²SCAN single point with density of states (3 atoms, 3,024 k-points, spin-polarised): 52 s on 4 vCPUs (Intel Xeon).", "r²SCAN+SOC single point with density of states (3 atoms, 3,024 k-points): 39 s on 16 vCPUs (Intel Xeon).", "Together these used 37 vCPU-minutes."]}}